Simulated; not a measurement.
{"formula": "HfZrO4", "space_group": "P-1", "property": "a dopant's or impurity's charge states, levels and formation energy", "of": {"defect": "P on Zr's site"}, "series": ["Guests on Zr's site in HfZrO4 (P-1)", "P on Zr's site in different crystals"], "results": {"r²SCAN": {"method": {"name": "r²SCAN supercell at one k-point, searched from several starting structures in PBEsol, with more supplied afterwards, corrected for its size, and set against HSE06's band edges, with the energies of the states that are stable or nearly so from a larger supercell of 144 atoms", "program": "VASP 6.6.1 for the supercells and the alignment of the band edges, and our DFT code for the host's permittivities, gap in HSE06 and competing phases, with our own scripts for the search, the relaxations and the size correction", "known_error": "As it's run here, 16 levels of single donors were 0.12 eV from measured ones on average, or 39% of their mean depth. It gave no value for 4 more, which may be the harder ones. The tests of the method as it's run here weren't blind: the calculation, and our rules for which values count, were refined after results on those cases had been seen, though nothing was fitted to them. With earlier builds and no larger supercell, a blind test missed our pass mark on 20 donors, whose depths were 0.15 eV from measured ones on average (75% of the mean depth). Formation energies were checked only for 8 interstitial 3d metals in Si, and were 0.43 eV (16%) from measured ones on average, and mostly too low.", "formation_energies": "They are VASP's, all lowered by 0.04 eV, which is our DFT code's difference from it on single points at a charge of +1, each with its own elements. That is because VASP's PAW files here are lighter. At a charge of −5 the shifted energy still lies about 0.11 eV below our DFT code's."}, "values": {"host_band_gap_in_HSE06_eV": 5.38, "stable_charges": [1, -1, -5], "further_charges_may_be_stable": true, "transition_levels": [{"charges": "+1/-1", "above_valence_band_eV": 3.1, "below_conduction_band_eV": 2.28}, {"charges": "-1/-5", "above_valence_band_eV": 5.12, "below_conduction_band_eV": 0.26}], "formation_energy_with_fermi_level_at_valence_band_top_eV": {"+1": -0.21, "0": 3.24, "-1": 5.97, "-2": 11.94, "-3": 17.08, "-4": 21.91, "-5": 26.44}, "formation_energy_with_fermi_level_in_mid_gap_eV": 2.47, "growth_for_these_energies": {"favours_the_defect": "most", "chemical_potentials_from_elements_at_0_K_eV": {"P": 0.0, "Zr": -4.17}, "in_equilibrium_with": ["elemental P", "solid Hf₂O(PO₄)₂ from the Materials Project", "solid ZrO₂ from the Materials Project", "solid HfO₂ from the Materials Project"]}}, "bader_charges": {"method": "Bader's partition of r²SCAN's density in our DFT code, on VASP's structures and spins, in units of e. They are usually much smaller than formal charges.", "by_the_cell's_charge": {"+1": {"guest": 3.84, "atom_that_it_replaces": 2.69, "nearest_neighbours": [{"element": "O", "count": 4, "mean_charge": -1.53, "in_the_perfect_crystal": -1.34}]}, "−1": {"guest": 2.32, "atom_that_it_replaces": 2.69, "nearest_neighbours": [{"element": "O", "count": 3, "mean_charge": -1.48, "in_the_perfect_crystal": -1.33}]}, "−5": {"guest": -0.12, "atom_that_it_replaces": 2.69, "nearest_neighbours": [{"element": "O", "count": 1, "mean_charge": -1.43, "in_the_perfect_crystal": -1.33}]}}}, "second_code": {"method": "Our DFT code repeated the stable states in r²SCAN as single points on VASP's structures and spins, with its own PAW files and its own energies of the elements. It then searched each for a lower electronic state, with the spin free and the atoms held. The structures, the band edges, any change in a larger supercell and any hydrogen-like estimate are taken from the first calculation, so those aren't checked.", "levels_above_valence_band": {"(+1/−1)": {"VASP_eV": 3.1, "dft_eV": 3.13, "difference_as_percent_of_the_gap": 0.7}, "(−1/−5)": {"VASP_eV": 5.12, "dft_eV": 5.13, "difference_as_percent_of_the_gap": 0.2}}, "formation_energy_from_the_elements_in_mid_gap": {"VASP_eV": 6.68, "dft_eV": 6.64, "difference_as_percent": -0.6}, "search_by_charge": {"+1": "It found no state more than 0.05 eV lower.", "−1": "It found no state more than 0.05 eV lower.", "−5": "It found no state more than 0.05 eV lower."}}}, "HSE06": {"method": {"name": "HSE06 supercell at one k-point, with the atoms relaxed from where r²SCAN left them after a search in PBEsol, and from the structures that were supplied afterwards, and corrected for its size, with r²SCAN's changes of energy in a larger supercell of 144 atoms", "program": "Our DFT code, after the semilocal runs in VASP 6.6.1, with our own scripts for the search, the relaxations and the size correction", "known_error": "As it's run here, 19 levels of single donors were 0.10 eV from measured ones on average, or 32% of their mean depth. It gave no value for 1 more, which may be the harder ones. The tests of the method as it's run here weren't blind: the calculation, and our rules for which values count, were refined after results on those cases had been seen, though nothing was fitted to them. With an earlier build of VASP, no larger supercell and the atoms held, a blind test missed our pass mark on 20 donors, whose depths were 0.13 eV from measured ones on average (59% of the mean depth)."}, "values": {"host_band_gap_eV": 5.45, "stable_charges": [1, -1, -5], "further_charges_may_be_stable": true, "transition_levels": [{"charges": "+1/-1", "above_valence_band_eV": 3.22, "below_conduction_band_eV": 2.23}, {"charges": "-1/-5", "above_valence_band_eV": 5.25, "below_conduction_band_eV": 0.2}]}}, "DD-RSH-CAM": {"method": {"name": "DD-RSH-CAM supercell at one k-point, with the atoms relaxed from where r²SCAN left them after a search in PBEsol, and from the structures that were supplied afterwards, and corrected for its size, with r²SCAN's changes of energy in a larger supercell of 144 atoms", "program": "Our DFT code, after the semilocal runs in VASP 6.6.1, with our own scripts for the search, the relaxations and the size correction", "known_error": "As it's run here, 20 levels of single donors were 0.15 eV from measured ones on average, or 50% of their mean depth, and mostly too deep. The tests of the method as it's run here weren't blind: the calculation, and our rules for which values count, were refined after results on those cases had been seen, though nothing was fitted to them. With an earlier build of VASP, no larger supercell and the atoms held, a blind test missed our pass mark on 17 donors, whose depths were 0.19 eV from measured ones on average (79% of the mean depth)."}, "values": {"host_band_gap_eV": 6.53, "stable_charges": [1, -1, -5], "further_charges_may_be_stable": true, "transition_levels": [{"charges": "+1/-1", "above_valence_band_eV": 3.99, "below_conduction_band_eV": 2.54}, {"charges": "-1/-5", "above_valence_band_eV": 6.01, "below_conduction_band_eV": 0.52}]}}}, "formation_energy_from_the_elements_in_mid_gap": {"about": "The guest comes from its element at 0 K, and any atom that it replaces returns to its own, so no compound limits their chemical potentials. The Fermi level is in the middle of HSE06's gap, and each method has its own lowest charge there. The elements have r²SCAN's structures and magnetic orders in each method, but for weak moments and moves worth under 0.05 eV, and any change that r²SCAN found in a larger supercell is added in each. Unless it's noted otherwise, the r²SCAN and rev-vdW-DF2 values are VASP's, shifted by our DFT code's difference from it on single points in r²SCAN. The HSE06 value comes from the same code and supercells as its levels, with no dispersion forces. The rev-vdW-DF2 value comes from single points in VASP on r²SCAN's structures and spins, at each charge within 0.5 eV of the lowest in r²SCAN. HSE06's and rev-vdW-DF2's formation energies haven't been checked against measurements. HSE06's value rests on elemental Zr, and a hybrid is poorly suited to a metal with partly filled d bands.", "r²SCAN": {"program": "VASP, shifted towards our DFT code", "charge": 1, "energy_eV": 6.64}, "HSE06": {"program": "our DFT code", "charge": 1, "energy_eV": 6.33, "by_charge_with_fermi_level_at_valence_band_top_eV": {"+1": 3.6, "−1": 10.04, "−5": 31.04}}, "rev-vdW-DF2": {"program": "VASP, shifted towards our DFT code", "charge": 1, "energy_eV": 6.68}, "agreement": {"on_the_sign": "they agree", "spread_eV": 0.35, "spread_as_percent_of_the_mean_size": 5}}, "explaining_quantities": {"about": "These are for the first supercell, and the charges that came out stable, except those whose energy is only an estimate. Each functional relaxes from the last one's structure, and stops once it's predicted to gain under 8 meV more (16 in r²SCAN, after its first step), so distances may be a few hundredths of an Å off its own minimum, or still the last one's. One k-point can split bonds that should be equal, by as much as 6% for a soft centre in a narrow gap, and so a splitting of that size doesn't show a real distortion. A guest's move off its site may be false too. Orbitals are Kohn–Sham ones at the supercell's one k-point, which misses the band edges, and count from that functional's own valence-band top with no correction for the cell's charge, so they aren't transition levels. The nearest atoms needn't all be bonded.", "host_band_edges_on_r²SCAN's_structure_with_the_mean_potentials_aligned": {"r²SCAN": {"valence_band_top_eV": 0.0, "conduction_band_bottom_eV": 4.29}, "HSE06": {"valence_band_top_eV": -0.7, "conduction_band_bottom_eV": 4.68}}, "host_static_permittivity_in_r²SCAN_principal_values": [15.5, 19.6, 21.4], "r²SCAN": {"moments_and_shares": "within VASP's atomic spheres", "nearest_atoms_of_the_replaced_atom_Å": {"O": [2.06, 2.07, 2.15, 2.16, 2.18, 2.26, 2.27]}, "by_charge": {"+1": {"nearest_atoms_Å": {"O": [1.54, 1.56, 1.56, 1.61, 2.94, 2.98], "Zr": [3.0]}, "guest_off_its_site_Å": 0.66, "largest_move_of_a_host_atom_Å": 0.9, "the_cell's_moment_μB": 0, "highest_filled_orbital": {"eV": -0.04, "percent_on_the_guest": 0}, "lowest_empty_orbital": {"eV": 4.51, "percent_on_the_guest": 0}}, "-1": {"nearest_atoms_Å": {"O": [1.65, 1.67, 1.7, 2.75, 2.78, 2.81, 2.82]}, "guest_off_its_site_Å": 0.58, "largest_move_of_a_host_atom_Å": 0.28, "the_cell's_moment_μB": 0, "highest_filled_orbital": {"eV": 1.44, "percent_on_the_guest": 38}, "lowest_empty_orbital": {"eV": 4.52, "percent_on_the_guest": 0}}, "-5": {"nearest_atoms_Å": {"O": [1.75, 2.3, 2.93, 2.93, 2.95], "Zr": [2.49], "Hf": [2.84]}, "guest_off_its_site_Å": 1.5, "largest_move_of_a_host_atom_Å": 1.16, "the_cell's_moment_μB": 0, "highest_filled_orbital": {"eV": 2.67, "percent_on_the_guest": 42}, "lowest_empty_orbital": {"eV": 4.51, "percent_on_the_guest": 0}}}}, "HSE06": {"moments_and_shares": "Hirshfeld's and Voronoi's, in our DFT code", "nearest_atoms_of_the_replaced_atom_Å": {"O": [2.05, 2.06, 2.14, 2.16, 2.17, 2.26, 2.27]}, "by_charge": {"+1": {"nearest_atoms_Å": {"O": [1.54, 1.55, 1.55, 1.59, 2.96, 3.0], "Zr": [2.98]}, "guest_off_its_site_Å": 0.67, "largest_move_of_a_host_atom_Å": 0.92, "the_cell's_moment_μB": 0, "highest_filled_orbital": {"eV": -0.03, "percent_on_the_guest": 0}, "lowest_empty_orbital": {"eV": 5.7, "percent_on_the_guest": 0}}, "-1": {"nearest_atoms_Å": {"O": [1.64, 1.65, 1.68, 2.75, 2.8, 2.83, 2.83]}, "guest_off_its_site_Å": 0.58, "largest_move_of_a_host_atom_Å": 0.3, "the_cell's_moment_μB": 0, "highest_filled_orbital": {"eV": 1.68, "percent_on_the_guest": 44}, "lowest_empty_orbital": {"eV": 5.7, "percent_on_the_guest": 0}}, "-5": {"nearest_atoms_Å": {"O": [1.75, 2.3, 2.92, 2.93, 2.96], "Zr": [2.49], "Hf": [2.83]}, "guest_off_its_site_Å": 1.5, "largest_move_of_a_host_atom_Å": 1.14, "the_cell's_moment_μB": 0, "highest_filled_orbital": {"eV": 3.05, "percent_on_the_guest": 51}, "lowest_empty_orbital": {"eV": 5.67, "percent_on_the_guest": 0}}}}, "DD-RSH-CAM": {"moments_and_shares": "Hirshfeld's and Voronoi's, in our DFT code", "nearest_atoms_of_the_replaced_atom_Å": {"O": [2.05, 2.06, 2.13, 2.15, 2.16, 2.26, 2.28]}, "by_charge": {"+1": {"nearest_atoms_Å": {"O": [1.52, 1.54, 1.54, 1.58, 3.01, 3.03], "Zr": [2.97]}, "guest_off_its_site_Å": 0.68, "largest_move_of_a_host_atom_Å": 0.96, "the_cell's_moment_μB": 0, "highest_filled_orbital": {"eV": -0.05, "percent_on_the_guest": 0}, "lowest_empty_orbital": {"eV": 6.78, "percent_on_the_guest": 0}}, "-1": {"nearest_atoms_Å": {"O": [1.62, 1.64, 1.66, 2.78, 2.87, 2.88, 2.9]}, "guest_off_its_site_Å": 0.62, "largest_move_of_a_host_atom_Å": 0.33, "the_cell's_moment_μB": 0, "highest_filled_orbital": {"eV": 1.97, "percent_on_the_guest": 48}, "lowest_empty_orbital": {"eV": 6.79, "percent_on_the_guest": 0}}, "-5": {"nearest_atoms_Å": {"O": [1.72, 2.34, 2.91, 2.96, 2.97], "Zr": [2.5], "Hf": [2.85]}, "guest_off_its_site_Å": 1.5, "largest_move_of_a_host_atom_Å": 1.12, "the_cell's_moment_μB": 0, "highest_filled_orbital": {"eV": 3.44, "percent_on_the_guest": 52}, "lowest_empty_orbital": {"eV": 6.76, "percent_on_the_guest": 0}}}}}, "structure": {"host": {"relaxed_in": "r²SCAN", "relaxed_by": "our DFT code", "cell": {"a": 5.133, "b": 5.204, "c": 5.312, "alpha": 89.89, "beta": 80.57, "gamma": 89.85}, "sites": [["Hf", "2i", 0.2229, 0.4587, 0.2084], ["Zr", "2i", 0.2246, 0.0427, 0.7095], ["O", "2i", 0.0505, 0.7554, 0.9784], ["O", "2i", 0.052, 0.7403, 0.4782], ["O", "2i", 0.4289, 0.167, 0.3435], ["O", "2i", 0.4318, 0.3345, 0.8447]], "starting_structure": "an ordered model of a disordered alloy, made by putting other elements into a structure from the Materials Project or the Crystallography Open Database and relaxing it with the learned potential PET-OMat"}, "defect_in_r²SCAN": {"supercell_vectors_Å": [[-6.006, 5.199, -5.218], [-6.042, -5.209, -5.214], [-3.35, 0.023, 10.493]], "the_16_nearest_atoms_from_the_guest_by_charge_Å": {"+1": [["O", -1.02, -0.81, 0.82], ["O", 0.48, 1.3, 0.71], ["O", 1.22, -0.94, -0.23], ["O", -0.09, 0.49, -1.53], ["O", -1.94, -1.72, -1.4], ["O", -1.92, 1.37, 1.82], ["Zr", 1.86, -0.43, -2.32], ["O", -2.48, 1.26, -1.14], ["O", 2.87, 1.16, -1.05], ["O", 1.52, -1.95, 2.26], ["Hf", -0.26, 2.24, 2.65], ["O", 0.98, 0.72, 3.29], ["Hf", 2.3, 2.64, 0.36], ["Hf", 2.31, -2.66, 0.41], ["O", 0.58, -1.88, -2.95], ["Hf", -1.19, 2.16, -2.58]], "-1": [["O", 0.7, 1.25, 0.81], ["O", 1.28, -1.06, -0.1], ["O", 0.26, 0.57, -1.58], ["O", -2.31, 1.09, -1.02], ["O", -1.29, -1.79, 1.7], ["O", -1.78, -1.85, -1.15], ["O", -1.77, 1.03, 1.94], ["Zr", 2.0, -0.61, -2.11], ["O", 3.04, 0.99, -0.85], ["Hf", -1.05, 2.0, -2.47], ["Hf", -0.13, 1.99, 2.76], ["Hf", 2.42, 2.47, 0.55], ["O", 0.71, -2.07, -2.75], ["O", 1.61, -2.13, 2.45], ["Hf", -2.71, 2.35, 0.56], ["O", 1.09, 0.5, 3.46]], "-5": [["O", -0.05, 1.71, 0.36], ["O", 0.06, -1.93, -1.27], ["Zr", 0.75, -0.27, -2.36], ["Hf", 1.43, -2.45, 0.01], ["O", -2.2, -1.56, 1.13], ["O", -0.83, 0.82, -2.69], ["O", 2.16, 1.41, -1.43], ["O", 0.8, -2.02, 2.06], ["O", 0.21, 0.86, 2.93], ["Zr", 1.85, -0.3, 2.54], ["O", 2.65, 1.3, 1.25], ["O", -2.62, 1.33, 1.32], ["Hf", 1.59, 2.86, 0.03], ["Hf", -0.99, 2.32, 2.17], ["O", 2.68, -1.4, -1.63], ["O", 3.08, -1.33, 1.0]]}}}, "notes": {"on all the methods": ["Charges from +1 to −5 were calculated, in a supercell of 72 atoms whose images lie 9.5 Å apart. There, at one mean-value k-point, away from Γ, VASP relaxed 53 defect structures with PBEsol, and then, with r²SCAN, the best at each charge that the defect held. A relaxation stops, often at its first step in the second functional, once it is predicted to gain under 4 meV more in the first or 8 meV in the second (16 after its first step), and that gain is counted. One that runs out of steps may have up to 50 meV left. The size correction (after Kumagai and Oba) uses a static permittivity of 16 to 21 by axis. Of the structures in PBEsol, 28 began from random distortions, at charges of +1, 0 and −1, and one of these came to no usable end. Where PBEsol left other forms near the best there, the lowest few were relaxed in r²SCAN too. Last, three in PBEsol began from the best structure of a nearby charge. That stage found no clearly lower state that is counted. After all that, four more structures were supplied, since other runs of ours suggested a lower state or a further stable charge. At −4 there was one that we had relaxed from the same defect's structure in a like crystal. At −2, −3 and −5 there were three that we had relaxed from the structure that was supplied at the next charge. Each was relaxed in r²SCAN in the first supercell and, if it was sound there, in the larger one, which decides. At −2, −3, −4 and −5 it gave the only state that the defect holds by itself in r²SCAN. This study's search in PBEsol hadn't reached −2, −3, −4 and −5.", "Only the nearest neighbours are listed, so longer bonds may be left out.", "Every value leaves out spin–orbit coupling, which in r²SCAN hardly changes the host's gap.", "The host was relaxed with its symmetry kept. On a coarser k-mesh that both codes took, VASP's gap with the supercell's PAW files differs from our DFT code's in HSE06 by −0.027 eV (−0.5%), and in DD-RSH-CAM by −0.047 eV (−0.7%). The conduction-band bottom is set by our DFT code's gap, so depths below it from VASP's cells would change by as much against VASP's own.", "DD-RSH-CAM's share of exact exchange comes from the electronic permittivity in r²SCAN, and wasn't made self-consistent. Fitted to the screening in the random-phase approximation on r²SCAN's bands, its inverse range is 1.49 Å⁻¹.", "The search can still miss a lower structure. In 91 settled defects of a random sample, twelve further random starting structures at each charge that they held lowered the least energy at some Fermi level by over 0.1 eV in 11, in r²SCAN's first supercell. The median of those falls was 0.4 eV (17% of the gap), and the largest 1.9 eV. Counting unstable charges too, 27 of 424 states fell by over 0.1 eV. This record's values include no such further random structures.", "To scale any error here, 0.1 eV is 1.9% of this crystal's gap in HSE06. The tests and other runs of ours that the methods' notes cite mostly used earlier builds of the programs."], "on r²SCAN": ["Aligned by the mean electrostatic potential, HSE06's valence-band top lies 0.70 eV below r²SCAN's, and its conduction-band bottom 0.39 eV above r²SCAN's, whose gap is 4.29 eV with the supercell's settings. Unless it is said below, a deep level stays put while those edges move, so its depth changes by that edge's shift.", "With r²SCAN, VASP also relaxed the states that are stable or nearly so in a larger supercell, of 144 atoms whose images lie 12.4 Å apart, and corrected them likewise. That changed their energies by +0.15 eV at +1, +0.04 eV at 0, +0.05 eV at −1, +0.02 eV at −2, +0.12 eV at −3, +0.05 eV at −4 and +0.04 eV at −5. The results include those changes, while the structures and the relaxation that follows a capture are the first cell's. Any other charge takes the change of the nearest one that was repeated. Counting from the valence-band top, the first cell alone gave (+1/−1) at 3.15 eV; (−1/−5) at 5.12 eV. A still larger cell might move the formation energy by up to as much again, either way.", "The level (+1/−1) takes more than one electron at once (negative U), and there the charge 0 lies 0.36 eV higher. The level (−1/−5) takes more than one electron at once (negative U), and there the charge −2 lies 0.85 eV higher, −3 lies 0.87 eV higher and −4 lies 0.58 eV higher.", "At a charge of +1, it has 4 O at 1.54 to 1.61 Å, where Zr had 7 O at 2.05 to 2.27 Å (of which 3 O are now 2.94 to 3.01 Å away), and lies 0.7 Å off the site, and one O atom has moved 0.9 Å towards the defect's site. At a charge of −1, it has 3 O at 1.65 to 1.70 Å, where Zr had 7 O at 2.05 to 2.27 Å (of which 4 O are now 2.75 to 2.82 Å away), and lies 0.6 Å off the site. At a charge of −5, it has 1 O at 1.75 Å, where Zr had 7 O at 2.05 to 2.27 Å (of which 6 O are now 2.30 to 3.84 Å away), and lies 1.5 Å off the site, and one O atom has moved 1.2 Å off its site.", "Of that relaxation, 0.32 eV is the correction for the cell's size, mostly for the ions' polarisation beyond it. The motion and its forces are only those within the cell. By the forces that set off that motion, the phonons' mean energy is 73 meV, and so the Huang–Rhys factor is 16. That makes the band 0.69 eV wide at half its height in the cold, and 0.73 eV at 300 K. The two states' parabolas cross 0.52 eV up, which is the classical barrier to capture without light. Any error in HSE06's gap passes into these energies. That isn't among the levels above, since the state at a charge of 0 misses being stable by 0.36 eV where it comes nearest. In that state, with one unpaired electron and 48% of the atoms' spin on one P, it has 3 O at 1.55 to 1.58 Å, where Zr had 7 O at 2.05 to 2.27 Å (of which 4 O are now 2.71 to 2.89 Å away), and lies 0.7 Å off the site. Stiff modes rule the phonons' mean energy, so the Huang–Rhys factor is a lower bound. The hole is taken from its band's edge, though by this method it first traps itself in this crystal, by 0.35 eV, which would lower the zero-phonon line by as much. In our tests of an earlier version of this method in GaN, emission peaks were 0.15 to 0.9 eV too low, or 4 to 26% of its gap.", "That near the conduction-band bottom, and at so high a charge, (−1/−5) may not lie in the gap at all, given the error of the correction for the cell's size. At a charge of −5 the correction for the cell's size is 2.9 eV. It takes the charge as a point, and hasn't been tested here at so high a charge, so what rests on that state is less sure than usual. The study stops at a charge of −5, though the defect may have room for more electrons. So a level may be missing, and the formation energy too high where the Fermi level is high.", "O₂ is taken as no richer than at 1000 K and 1 bar, and all else is at 0 K. With the Fermi level less than 0.21 eV above the valence-band top, or less than 0.09 eV below the conduction-band bottom, its energy is below zero, so it would form until it had pushed the Fermi level back.", "The size correction reaches 2.9 eV in the first supercell, so the energy at a charge of −4 and −5 is less sure. The level (−1/−5) lies inside r²SCAN's own conduction band, and would leave the gap if it moved with that edge to HSE06's. By this method, the last electron at a charge of −5 is bound hardly more deeply, if at all, than one that traps itself in the perfect crystal, which gains 0.17 eV with its self-interaction avoided. So it may belong or pass to the host, and that charge may not be stable. HSE06 often makes so wide a gap too narrow, by a few tenths of an eV or, in the widest, by over 2 eV, so levels may lie further from one edge or both than is given, and one just inside the true gap may be missed. The edges' error also passes into the formation energies of charged states, and of those with a shallow or localised carrier.", "The chemical potentials rest on energies at 0 K in r²SCAN, by our DFT code, of the elements, the host and any competing phases, each relaxed within its symmetry and searched for lower magnetic states in small cells. Those phases were picked from lists of known and predicted crystals by earlier calculations and learned potentials' estimates, so one may have been missed. Unmeasured cells that seem to be only the host with a little of the guest weren't counted."], "on HSE06": ["Our DFT code then relaxed the perfect cell and seven of the defect's structures in HSE06, on the same lattice. The perfect cell's atoms moved by up to 0.02 Å, which gained 0.10 eV, and the defect's structures were given the same moves beforehand. The valence-band top and the gap of 5.45 eV are HSE06's by our DFT code for the crystal's own cell, whose atoms were relaxed likewise, but on a k-mesh and with its symmetry kept. That widened the gap by 0.07 eV.", "At each structure's end our DFT code searched for a lower electronic state, with the net spin free. The atoms were held in that search, so it can miss a state that is lower only once they have moved. For the states that count it found none more than 0.03 eV lower.", "Last, this hybrid relaxed the defect straight from each supplied structure. At −2, −3, −4 and −5 that gave the state that counts, whose gain on relaxing is from there.", "With r²SCAN, VASP also relaxed the states that are stable or nearly so in a larger supercell, of 144 atoms whose images lie 12.4 Å apart, and corrected them likewise. That changed their energies by +0.15 eV at +1, +0.04 eV at 0, +0.05 eV at −1, +0.02 eV at −2, +0.12 eV at −3, +0.05 eV at −4 and +0.04 eV at −5. HSE06 wasn't run in that cell, and its energies at those charges are given the same changes. Any other charge takes the change of the nearest one that was repeated.", "As the Fermi level rises through the gap, the defect's charge goes from +1 to −1, then −5. (+1/−1) lies 3.22 eV above the valence-band top and 2.23 eV below the conduction-band bottom. It takes more than one electron at once (negative U), and there the charge 0 lies 0.54 eV higher. (−1/−5) lies 5.25 eV above the valence-band top and 0.20 eV below the conduction-band bottom. It takes more than one electron at once (negative U), and there the charge −2 lies 0.94 eV higher, −3 lies 0.86 eV higher and −4 lies 0.69 eV higher.", "Counting from the valence-band top, the study from r²SCAN's energies, in HSE06's gap of 5.38 eV on r²SCAN's structure, has (+1/−1) at 3.09 eV; (−1/−5) at 5.12 eV.", "At a charge of +1, it has 4 O at 1.54 to 1.59 Å, where Zr had 7 O at 2.04 to 2.27 Å (of which 3 O are now 2.96 to 3.01 Å away), and lies 0.7 Å off the site, and one O atom has moved 0.9 Å towards the defect's site. At a charge of −1, it has 3 O at 1.64 to 1.68 Å, where Zr had 7 O at 2.04 to 2.27 Å (of which 4 O are now 2.75 to 2.83 Å away), and lies 0.6 Å off the site. At a charge of −5, it has 1 O at 1.75 Å, where Zr had 7 O at 2.04 to 2.27 Å (of which 6 O are now 2.30 to 3.83 Å away), and lies 1.5 Å off the site, and one O atom has moved 1.1 Å off its site.", "The defect's own relaxation in HSE06 gained 0.02 eV at +1, 0.03 eV at 0, 0.01 eV at −1, 0.02 eV at −2, 0.02 eV at −3, 0.02 eV at −4 and 0.02 eV at −5.", "That near the conduction-band bottom, and at so high a charge, (−1/−5) may not lie in the gap at all, given the error of the correction for the cell's size. At a charge of −5 the correction for the cell's size is 2.7 eV. It takes the charge as a point, and hasn't been tested here at so high a charge, so what rests on that state is less sure than usual. The study stops at a charge of −5, though the defect may have room for more electrons. So a level may be missing where the Fermi level is high.", "In the study in r²SCAN, the last electron at a charge of −5 is bound hardly more deeply, if at all, than one that traps itself in the perfect crystal, which gains 0.17 eV with its self-interaction avoided. So it may belong or pass to the host, and that charge may not be stable. HSE06 often makes so wide a gap too narrow, by a few tenths of an eV or, in the widest, by over 2 eV, so levels may lie further from one edge or both than is given, and one just inside the true gap may be missed."], "on DD-RSH-CAM": ["Our DFT code then relaxed the perfect cell and seven of the defect's structures in DD-RSH-CAM, on the same lattice. The perfect cell's atoms moved by up to 0.06 Å, which gained 0.20 eV, and the defect's structures were given the same moves beforehand. The valence-band top and the gap of 6.53 eV are DD-RSH-CAM's by our DFT code for the crystal's own cell, whose atoms were relaxed likewise, but on a k-mesh and with its symmetry kept. That widened the gap by 0.14 eV. DD-RSH-CAM's share of exact exchange falls from 100% at short range to 21% at long range, which is the inverse of the crystal's electronic permittivity, and is half way between at 0.3 Å. Where a band edge is made of d levels whose shell isn't full, DD-RSH-CAM's gap can be far too wide: by 1 to 3 eV in the monoxides from MnO to NiO (Liu et al., 2020, J. Phys.: Condens. Matter 32, 015502). In our tests it is 0.7 eV too wide in TiO₂, whose shell is empty, and in LiCoO₂, whose cobalt has no moment, it is 6.5 eV where HSE06 gives 4.2.", "At each structure's end our DFT code searched for a lower electronic state, with the net spin free. The atoms were held in that search, so it can miss a state that is lower only once they have moved. For the states that count it found none more than 0.03 eV lower.", "Last, this hybrid relaxed the defect straight from each supplied structure. At −2, −3, −4 and −5 that gave the state that counts, whose gain on relaxing is from there.", "With r²SCAN, VASP also relaxed the states that are stable or nearly so in a larger supercell, of 144 atoms whose images lie 12.4 Å apart, and corrected them likewise. That changed their energies by +0.15 eV at +1, +0.04 eV at 0, +0.05 eV at −1, +0.02 eV at −2, +0.12 eV at −3, +0.05 eV at −4 and +0.04 eV at −5. DD-RSH-CAM wasn't run in that cell, and its energies at those charges are given the same changes. Any other charge takes the change of the nearest one that was repeated.", "As the Fermi level rises through the gap, the defect's charge goes from +1 to −1, then −5. (+1/−1) lies 3.99 eV above the valence-band top and 2.54 eV below the conduction-band bottom. It takes more than one electron at once (negative U), and there the charge 0 lies 0.57 eV higher. (−1/−5) lies 6.01 eV above the valence-band top and 0.52 eV below the conduction-band bottom. It takes more than one electron at once (negative U), and there the charge −2 lies 0.98 eV higher, −3 lies 0.91 eV higher and −4 lies 0.72 eV higher.", "Counting from the valence-band top, the study from r²SCAN's energies, in HSE06's gap of 5.4 eV, has (+1/−1) at 3.09 eV; (−1/−5) at 5.12 eV. That puts (+1/−1) 2.28 eV and (−1/−5) 0.26 eV below HSE06's conduction-band bottom.", "At a charge of +1, it has 4 O at 1.52 to 1.58 Å, where Zr had 7 O at 2.04 to 2.28 Å (of which 3 O are now 3.02 Å away), and lies 0.7 Å off the site, and one O atom has moved 1.0 Å towards the defect's site. At a charge of −1, it has 3 O at 1.62 to 1.66 Å, where Zr had 7 O at 2.04 to 2.28 Å (of which 4 O are now 2.78 to 2.90 Å away), and lies 0.6 Å off the site. At a charge of −5, it has 1 O at 1.72 Å, where Zr had 7 O at 2.04 to 2.28 Å (of which 6 O are now 2.34 to 3.84 Å away), and lies 1.5 Å off the site, and one O atom has moved 1.1 Å off its site.", "The defect's own relaxation in DD-RSH-CAM gained 0.07 eV at +1, 0.06 eV at 0, 0.06 eV at −1, 0.12 eV at −2, 0.12 eV at −3, 0.09 eV at −4 and 0.09 eV at −5.", "At a charge of −5 the correction for the cell's size is 2.8 eV. It takes the charge as a point, and hasn't been tested here at so high a charge, so what rests on that state is less sure than usual. The study stops at a charge of −5, though the defect may have room for more electrons. So a level may be missing where the Fermi level is high.", "In the study in r²SCAN, the last electron at a charge of −5 is bound hardly more deeply, if at all, than one that traps itself in the perfect crystal, which gains 0.17 eV with its self-interaction avoided. So it may belong or pass to the host, and that charge may not be stable."]}, "run_times": ["HSE06 single point, with a search for lower states, in our DFT code (72 atoms): 518 s on 8 vCPUs (AMD EPYC).", "HSE06 relaxation, with a search for lower states, in our DFT code, 4 runs (72 atoms): 307 to 590 s each on 8 vCPUs (AMD EPYC).", "HSE06 band edges of the host in our DFT code (12 atoms): 26 s on 16 vCPUs (AMD EPYC).", "HSE06 relaxation of the host's own cell in our DFT code (12 atoms): 180 s on 8 vCPUs (Intel Xeon).", "HSE06 band edges of the host in our DFT code (12 atoms): 40 s on 8 vCPUs (AMD EPYC).", "DD-RSH-CAM single point, with a search for lower states, in our DFT code (72 atoms): 738 s on 8 vCPUs (AMD EPYC).", "DD-RSH-CAM relaxation, with a search for lower states, in our DFT code, 4 runs (72 atoms): 609 to 1,401 s each on 8 vCPUs (AMD EPYC).", "DD-RSH-CAM band edges of the host in our DFT code (12 atoms): 32 s on 16 vCPUs (AMD EPYC).", "DD-RSH-CAM relaxation of the host's own cell in our DFT code (12 atoms): 278 s on 8 vCPUs (Intel Xeon).", "DD-RSH-CAM band edges of the host in our DFT code (12 atoms): 132 s on 8 vCPUs (AMD EPYC).", "HSE06 relaxation, with a search for lower states, in our DFT code, 4 runs (72 atoms): 19 to 37 s each on one H100.", "DD-RSH-CAM relaxation, with a search for lower states, in our DFT code, 4 runs (72 atoms): 30 to 42 s each on one H100.", "HSE06 single point of a reference in our DFT code, 2 runs (2 to 4 atoms): 20 to 41 s each on 8 vCPUs (AMD EPYC).", "r²SCAN single point, with a search for lower states, in our DFT code, 4 runs (72 atoms): 38 to 98 s each on 8 vCPUs (AMD EPYC, AMD EPYC 9755, Intel Xeon).", "r²SCAN single point of a reference in our DFT code, 2 runs (2 to 4 atoms): 3 to 8 s each on 8 vCPUs (AMD EPYC)."]}